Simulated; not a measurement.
{"what": "Modifying a surface, as before an etch: OH replaced by Br, on a rearranged form of hydroxylated hexagonal La₂O₃(0001), with OH", "coverage": "12 exchanges in the cell, which is 10.0 per nm², or 4/3 for each (1×1) cell of the unreconstructed face", "series": "The coverage changes, through 1, 3, 6, 9 and 12 in the cell.", "method": "Plane-wave PAW DFT in our DFT code, with a smooth cutoff centred on 570 eV, a Γ-centred 2×2 mesh, a dipole correction, and Gaussian smearing of 0.02 eV, extrapolated to zero. Slabs and gases were relaxed in r²SCAN+rVV10. RPBE, rev-vdW-DF2 and HSE06 are single points on the r²SCAN+rVV10 structures and lattice, and of those only rev-vdW-DF2 has dispersion. The cell keeps the untreated lattice, so a modified layer can be strained. Energies have no zero-point, thermal or spin–orbit terms, and none is a barrier. Each slab's energy had a search for lower electronic states, spin-polarised ones included (a lighter one in HSE06). Each gas is the lowest of a few shapes, in each functional's own lowest spin, which needn't be the measured ground state.", "starting_surface": "La₃₆H₁₂O₆₀, over 120.3 Å². The slab was cut from the bulk crystal, with 2 layers of five planes, of which the lowest is held. Water was split on it, at places that were sought with the learned potential PET-MAD and ranked in r²SCAN+rVV10. Its top layer is an oxyhydroxide, with one OH in twelve buried. Its back is bare and relaxed. The ending has many forms. This is the lowest that a search found in this cell, and an adsorbate may bring about a lower one. All that, and any count in its name, describes the surface as it was first made. A further search with nothing added, on learned potentials and then in DFT, found a rearranged form, which is the start here. Its energy against the first, in eV a cell, is -0.18 in r²SCAN+rVV10, +0.01 in RPBE and -0.14 in rev-vdW-DF2. Back bonds broken: none. New ones: none. A real surface needn't have this form.", "search": "Basin hopping with short anneals, on the learned potentials PET-MAD-XS and PET-MAD-S (1.6), which have no spin, tried 17,281 structures, with the added atoms on the surface, in its bonds and beneath it. From the lowest, 200 more were tried on another learned potential. The lowest from a search that began on the surface as it was first made was a start and a candidate too. The lowest structures at a neighbouring coverage (after a further search) and with other added elements were also tried here, first on a learned potential. The structure shown was missed by this coverage's own search, and found by a further search from a neighbouring coverage's lowest. The surface's own atoms could move, but none was added or lost beyond the exchange, which fixes only the net composition. A structure didn't count if a molecule had come off (but for a hydride that hydrogen bonds hold), if two like added atoms had bonded, if one lay among the held atoms, or if it stood over 6 Å above the starting top. DFT calculated 24 of them and relaxed 15, with PET-MAD-S choosing the optimiser's steps. The lowest in this cell needn't be the real surface's form, nor one that it can reach.", "known_errors": "This surface's values haven't been checked against measurements. On elemental metals, r²SCAN+rVV10 overbound 14 measured adatoms by a mean 12% of their bonds (0.41 eV), and RPBE erred by 5%. Against nine measured enthalpies of reactions among main-group gases, the bare electronic energies were off by a mean 2% (0.16 eV) in r²SCAN+rVV10, 8% in RPBE, 5% in rev-vdW-DF2 and 2% in HSE06. Against four of tungsten's fluorides, which also lack spin–orbit coupling, r²SCAN+rVV10 overbound by a mean 7% (0.9 eV). Removal energies haven't been checked against measurements, and aren't etch rates. They can jump by several eV between coverages, with how well the hole heals. Of about 1,600 whose remaining atoms another calculation also reached, a fifth were over 10% lower with the rest in its lowest known form. RPBE's removal energies can be far below the others'. In one test each on Si, TiN and HfO₂, relaxing the slabs in RPBE at its own volume raised them by 1, 5 and 19% (up to 0.65 eV), which closed under a fifth of that difference. A second search, twice as hard and from another seed, ended over 0.05 eV a cell above or below the first in 3 of 78 plain overlayers, and in 33 of 76 rebuilt layers. Those 33 differed by a median 3% of the mean reaction energy (0.04 eV), and four by over 10%. On the same structures and one k-point, VASP differed from our DFT code by a mean 0.7% in both 173 reaction energies (0.01 eV) and 100 removal energies (0.03 eV). Lower structures can still have been missed. A rebuilt layer's shift of levels depends on the structure that its search ended in, which all the methods share. In 76 such layers a second search moved it by a mean 22% (0.24 eV) in r²SCAN+rVV10, and by up to 2 eV, with a change of sign. It moved 78 plain overlayers' shifts by a mean 4%, and seven of those by 0.05 to 0.5 eV.", "lowest_structure_in_r²SCAN+rVV10": "Back bonds broken in the cell, besides those of the atoms that were exchanged: 5. Added atoms that lie beneath a neighbour: 4. Atoms other than H, N, O, S and halogens that lie over 1.2 Å from the starting places that they best match: 9 La (up to 4.2 Å; 5 lifted by over 1.5 Å, and at most 2.8). With so many moved, another matching of the atoms could give far fewer broken and new bonds. New bonds among the surface's own atoms: 7 La–O. New bonds to the starting surface's terminal groups aren't counted, though those can take part.", "reaction_energies_eV (negative is downhill)": [{"reaction": "OH(surface) + HBr(g) → Br(surface) + H₂O(g)", "mean_from_the_starting_surface": {"r²SCAN+rVV10": -0.83, "RPBE": -0.89, "rev-vdW-DF2": -0.76, "HSE06": -0.92}, "methods_on_its_sign": "they agree", "mean_from_9_to_12_in_the_cell": {"r²SCAN+rVV10": -0.78, "RPBE": -0.64, "rev-vdW-DF2": -0.68, "HSE06": -0.76}}, {"reaction": "OH(surface) + 1/2 Br₂(g) → Br(surface) + 1/2 O₂(g) + 1/2 H₂(g)", "mean_from_the_starting_surface": {"r²SCAN+rVV10": 1.13, "RPBE": 0.99, "rev-vdW-DF2": 1.23, "HSE06": 1.16}, "methods_on_its_sign": "they agree"}], "taking_off_an_atom": {"about": "The energy to take one atom of the surface into the gas, alone or with ligands from within 5 Å. PET-MAD-S ranked up to 12 unlike atoms that have enough within that reach, mostly with only their own and the nearest others, and DFT relaxed what the easiest of those left behind. That had no further search, so each value is an upper bound on its reaction's energy in this cell. A lone atom was taken from a modified site. Bonds and moves are net changes, since a like atom can drop into the hole. Only these products were tried.", "from_this_surface": [{"leaves_as": "LaBr₃(g)", "its_unpaired_electrons_in_r²SCAN+rVV10": 0, "energy_eV": {"r²SCAN+rVV10": 6.14, "RPBE": 3.74, "rev-vdW-DF2": 5.65, "HSE06": 5.0}, "methods_on_the_sign": "they agree", "bonds_cut": {"La–O": 3, "La–Br": 4}, "net_bonds_gained_by_the_rest": {"La–O": 1, "La–Br": -3}, "its_ligands": "It had 3 of its 3 ligands already.", "atoms_tried": 9, "largest_move_of_the_rest_Å": 2.55, "with_the_rest_in_its_lowest_known_form": {"about": "Another calculation reached a lower structure of the remaining atoms, by taking LaBr₃ off the surface with OH replaced by Br (12 in the cell), in another structure of that surface. Getting there from this one may take several hops, which weren't calculated.", "energy_eV": {"r²SCAN+rVV10": 4.76, "RPBE": 2.48, "rev-vdW-DF2": 4.31, "HSE06": 3.61}}}]}, "the_modified_layer": {"about": "All in r²SCAN+rVV10, as means over each group. For the surface's own atoms, two numbers are the values before and after the modification. Bonds are judged by distance. A back bond joins two of the starting surface's atoms, other than H and terminal groups, and counts as broken once it's 25% longer or another atom has gone into it. ICOHP (more negative for a stronger covalent bond, and not a bond energy) and the bond order ICOBI come from our DFT code's own, still provisional projection, and compare only between bonds of the same elements. Bader's charges are left out where their basins are in doubt. Löwdin's depend on the projection, and show only trends.", "added_atoms": [{"atoms": "5 Br, bonded to 3 La", "height_over_those_Å": 1.13, "Bader_charge_e": -0.76, "Löwdin_charge_e": -0.34, "Br–La": {"length_Å": 3.218, "range_Å": [3.08, 3.6], "ICOHP_eV": -1.91, "ICOBI": 0.32}}, {"atoms": "3 Br, bonded to 2 La", "height_over_those_Å": 2.13, "Bader_charge_e": -0.71, "Löwdin_charge_e": -0.33, "Br–La": {"length_Å": 3.008, "range_Å": [2.96, 3.08], "ICOHP_eV": -2.81, "ICOBI": 0.52}}, {"atoms": "2 Br, bonded to 4 La, with at least one of those over 0.6 Å above it", "height_over_those_Å": 1.47, "Bader_charge_e": -0.77, "Löwdin_charge_e": -0.3, "Br–La": {"length_Å": 3.359, "range_Å": [3.15, 3.56], "ICOHP_eV": -1.4, "ICOBI": 0.22}}, {"atoms": "1 Br, bonded to 5 La, with at least one of those over 0.6 Å above it", "height_over_those_Å": 0.5, "Bader_charge_e": -0.76, "Löwdin_charge_e": -0.26, "Br–La": {"length_Å": 3.331, "range_Å": [3.19, 3.52], "ICOHP_eV": -1.38, "ICOBI": 0.21}}, {"atoms": "1 Br, bonded to 3 La, with at least one of those over 0.6 Å above it", "height_over_those_Å": 0.61, "Bader_charge_e": -0.78, "Löwdin_charge_e": -0.32, "Br–La": {"length_Å": 3.289, "range_Å": [3.22, 3.33], "ICOHP_eV": -1.56, "ICOBI": 0.25}}], "lowest_and_highest_added_atom_over_the_starting_top_Å": [-3.39, 2.47], "mean_distance_to_the_nearest_like_added_atom_Å": {"Br": 3.91}, "the_surface's_atoms": [{"atoms": "4 La, bonded to 1 Br of the added atoms", "rise_Å": 0.16, "Bader_charge_e": [2.13, 2.1], "change_of_Löwdin_charge_e": -0.07, "back_bonds_an_atom": {"before": 7.2, "kept": 5.0, "broken": 0.5, "lost_in_the_exchange": 1.8, "new": {"O": 0.5}}, "kept_back_bonds": {"to": "O", "length_Å": [2.5, 2.406], "ICOHP_eV": [-3.12, -3.64], "ICOBI": [0.43, 0.509]}}, {"atoms": "8 La, bonded to 2 Br of the added atoms", "rise_Å": 0.05, "Bader_charge_e": [2.11, 2.06], "change_of_Löwdin_charge_e": -0.09, "back_bonds_an_atom": {"before": 6.5, "kept": 4.2, "broken": 0.2, "lost_in_the_exchange": 2.0, "new": {"O": 0.2}}, "kept_back_bonds": {"to": "O", "length_Å": [2.462, 2.353], "ICOHP_eV": [-3.41, -4.16], "ICOBI": [0.469, 0.591]}}, {"atoms": "1 lifted La, bonded to 2 Br of the added atoms", "rise_Å": 2.81, "Bader_charge_e": [2.17, 2.08], "change_of_Löwdin_charge_e": -0.1, "back_bonds_an_atom": {"before": 7.0, "kept": 3.0, "lost_in_the_exchange": 4.0}, "kept_back_bonds": {"to": "O", "length_Å": [2.513, 2.299], "ICOHP_eV": [-3.19, -4.7], "ICOBI": [0.447, 0.714]}}, {"atoms": "2 lifted La, bonded to 3 Br of the added atoms", "rise_Å": 2.58, "Bader_charge_e": [2.12, 2.09], "change_of_Löwdin_charge_e": -0.08, "back_bonds_an_atom": {"before": 6.5, "kept": 2.5, "broken": 0.5, "lost_in_the_exchange": 3.5, "new": {"O": 0.5}}, "kept_back_bonds": {"to": "O", "length_Å": [2.561, 2.307], "ICOHP_eV": [-2.85, -4.64], "ICOBI": [0.39, 0.685]}}, {"atoms": "1 lifted La, bonded to 4 Br of the added atoms", "rise_Å": 2.32, "Bader_charge_e": [2.17, 2.06], "change_of_Löwdin_charge_e": -0.13, "back_bonds_an_atom": {"before": 6.0, "kept": 2.0, "lost_in_the_exchange": 4.0}, "kept_back_bonds": {"to": "O", "length_Å": [2.563, 2.199], "ICOHP_eV": [-2.77, -6.12], "ICOBI": [0.375, 0.931]}}, {"atoms": "1 lifted La, bonded to 5 Br of the added atoms", "rise_Å": 2.47, "Bader_charge_e": [2.12, 2.06], "change_of_Löwdin_charge_e": -0.2, "back_bonds_an_atom": {"before": 6.0, "kept": 1.0, "lost_in_the_exchange": 5.0, "new": {"O": 1.0}}, "kept_back_bonds": {"to": "O", "length_Å": [2.307, 2.17], "ICOHP_eV": [-4.9, -6.26], "ICOBI": [0.711, 0.941]}}], "broken_back_bonds_in_the_cell": 5}, "levels_eV": {"about": "The edges are the highest filled and lowest empty levels on the mesh, from the vacuum over the top face. The whole slab's are often states of its untreated back, so the upper half's take only levels with a third or more of their weight above about the starting slab's middle, and can jump by 1 eV or more as a level crosses that share. They are a thin slab's, which may be surface states, and aren't the bulk's ionisation energy or electron affinity.", "edges": {"r²SCAN+rVV10": {"before": {"whole_slab": [-4.64, -0.8], "upper_half": [-4.64, -0.8]}, "after": {"whole_slab": [-7.32, -3.12], "upper_half": [-7.32, -3.12]}}, "HSE06": {"before": {"whole_slab": [-5.26, -0.8], "upper_half": [-5.26, -0.8]}, "after": {"whole_slab": [-7.81, -2.74], "upper_half": [-7.81, -2.74]}}}, "rise_of_the_vacuum_level_over_the_held_atoms'_potential": {"r²SCAN+rVV10": 2.72, "RPBE": 2.62, "rev-vdW-DF2": 2.6, "HSE06": 2.72}}, "other_structures": {"others_that_r²SCAN+rVV10_relaxed_to_within_0.01_to_0.2_eV_a_cell": 1, "some_with_other_sites_or_bonds (which needn't be the next lowest)": [{"r²SCAN+rVV10_energy_above_this_one_eV_a_cell": 0.16, "added_atoms": "3 Br bonded to 2 La; 3 Br bonded to 3 La; 2 Br bonded to 3 La, with at least one of those over 0.6 Å above it; 2 Br bonded to 4 La, with at least one of those over 0.6 Å above it; 2 Br bonded to 5 La, with at least one of those over 0.6 Å above it. Broken bonds of the surface's own: 10. New ones: 9."}, {"r²SCAN+rVV10_energy_above_this_one_eV_a_cell": 0.41, "added_atoms": "4 Br bonded to 2 La; 3 Br bonded to 4 La, with at least one of those over 0.6 Å above it; 2 Br bonded to 3 La; 1 Br bonded to 3 La, with at least one of those over 0.6 Å above it; 1 Br bonded to 4 La; 1 Br bonded to 5 La, with at least one of those over 0.6 Å above it. Broken bonds of the surface's own: 9. New ones: 10."}, {"r²SCAN+rVV10_energy_above_this_one_eV_a_cell": 0.53, "added_atoms": "5 Br bonded to 3 La; 4 Br bonded to 2 La; 2 Br bonded to 4 La, with at least one of those over 0.6 Å above it; 1 Br bonded to 3 La, with at least one of those over 0.6 Å above it. Broken bonds of the surface's own: 9. New ones: 10."}]}, "structure": {"about": "Relaxed in r²SCAN+rVV10, in Cartesian Å, and without its 45 deepest atoms.", "cell": [[11.786, 0.0, 0.0], [-5.893, 10.207, 0.0], [0.0, 0.0, 32.0]], "added": ["Br 7.70 1.74 16.76", "Br -3.07 5.85 16.60", "Br -5.12 9.35 16.58", "Br -0.58 9.08 15.76", "Br -0.27 3.48 14.55", "Br 2.00 6.78 14.32", "Br 4.41 2.39 14.18", "Br -0.14 6.18 11.21", "Br 4.17 6.93 11.03", "Br 6.17 3.60 10.98", "Br 8.09 0.13 10.98", "Br -1.94 10.19 10.90"], "others": ["La 7.17 4.01 14.75", "La 5.00 7.71 14.71", "La -1.22 6.40 14.35", "La -3.23 9.79 14.26", "La 7.80 0.17 14.25", "O 6.07 5.87 14.00", "O 3.93 9.61 13.87", "O 8.06 2.24 13.53", "O -2.50 7.84 13.35", "O 8.83 5.07 13.30", "O 6.58 8.59 13.29", "O 1.62 1.03 12.95", "La 1.81 3.13 12.26", "La 7.51 6.72 12.24", "La 11.41 0.11 12.16", "La 9.53 3.27 12.04", "O -0.20 2.38 11.44", "O 2.11 3.41 10.01", "O 7.81 6.79 9.89", "O 5.86 10.05 9.89", "O 9.60 3.48 9.77", "La -0.02 2.28 8.94", "La -4.02 9.03 8.73", "La 1.97 5.54 8.73", "La 3.84 2.30 8.70", "La -2.08 5.63 8.70", "La 0.00 9.07 8.67", "La 5.97 5.73 8.66", "La 4.02 9.11 8.66", "La 7.91 2.31 8.62", "O 1.94 7.91 8.17", "O 5.88 1.09 8.10", "O -1.88 7.98 8.07", "O 0.02 4.59 8.06", "O 2.01 1.12 8.06", "O 3.96 4.56 8.05", "O 9.78 1.10 8.02", "O 5.85 7.91 7.95", "O 7.78 4.53 7.93"]}, "run_times": ["r²SCAN+rVV10 relaxation of the starting surface in our DFT code, with other functionals' single points, 2 runs (108 atoms): 783 to 1,994 s each on 16 vCPUs (AMD EPYC, Intel Xeon).", "r²SCAN+rVV10 relaxations of a gas in our DFT code, with other functionals' single points, 6 runs (2 to 4 atoms): 29 to 800 s each on 8 vCPUs (AMD EPYC).", "r²SCAN+rVV10 relaxations with the treatment undone, in our DFT code (108 atoms): 442 s on 16 vCPUs (AMD EPYC).", "HSE06 single points in our DFT code, from r²SCAN+rVV10's states (108 atoms): 1,208 s on 32 vCPUs (Intel Xeon).", "basin hopping on the learned potentials PET-MAD-XS and PET-MAD-S (1.6), 5 runs (96 atoms): 1,931 to 2,937 s each on 16 vCPUs (AMD EPYC, Intel Xeon).", "random changes to structures, with no calculation: 8 s on 4 vCPUs (AMD EPYC).", "relaxations with a learned potential, and not DFT, 4 runs (96 atoms): 2 to 25 s each on one shared H100.", "r²SCAN+rVV10 relaxations of a coverage's candidates in our DFT code, with other functionals' single points, 2 runs (96 atoms): 1,210 to 5,449 s each on 16 vCPUs (AMD EPYC, AMD EPYC 9755).", "r²SCAN+rVV10 relaxations of the surfaces that products leave behind, in our DFT code, with other functionals' single points (92 atoms): 962 s on 16 vCPUs (AMD EPYC).", "HSE06 single points in our DFT code, from r²SCAN+rVV10's states (96 atoms): 80 s on one H100."]}